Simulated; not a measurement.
{"formula": "K3Ca2NbO6", "space_group": "C2/m", "property": "refractive index and optical absorption", "method": {"name": "r²SCAN by independent particles, moved to HSE06's gap, without excitons, local fields, phonons or spin–orbit coupling", "program": "dft", "known_error": "In our tests on 54 crystals with direct gaps over 1.2 eV, it missed the refractive index measured below the gap by 3% on average, while Abbe numbers were about a quarter too high, and absorption near the edge was often only half the measured."}, "notes": ["The onsets share the error of HSE06's gap. In our tests on 35 oxides of early transition metals to which it gave over 4 eV, HSE06's gap was always wider than the measured one, mostly an edge of absorption, by 1.0 eV on average.", "Coordinates of k are in the reciprocal axes of the conventional cell.", "The remaining notes are on the crystal's structure and ground state.", "In a wide-gap oxide of Ti, V, Nb, Ta, Mo or W, the gap in r²SCAN is typically 0 to 15% below the measured edge of absorption, by our tests."], "values": {"refractive_index_at_long_wavelengths": 1.85, "electronic_permittivity": 3.43, "refractive_index_at_589_nm": 1.89, "refractive_index_at_589_nm_by_polarisation": {"perpendicular to the ab plane": 1.86, "along b": 1.9, "along a": 1.9}, "birefringence_at_long_wavelengths": 0.043, "birefringence_at_589_nm": 0.046, "abbe_number": 33, "onset_of_direct_absorption_at_1_per_μm_eV": 5.52, "onset_above_band_gap_eV": 0.29, "onset_of_direct_absorption_at_10_per_μm_eV": 5.6, "direct_absorption_at_589_nm_per_μm": 0, "efficiency_of_an_ideal_solar_cell_0.5_μm_thick_by_direct_absorption_percent": 0.0}, "structure": {"cell": {"a": 5.828, "b": 10.083, "c": 6.396, "beta": 107.73}, "sites": [["K", "2a", 0, 0, 0], ["K", "4g", 0, 0.3307, 0], ["Ca", "4h", 0, 0.1665, 0.5], ["Nb", "2d", 0, 0.5, 0.5], ["O", "4i", 0.2721, 0, 0.6849], ["O", "8j", 0.2068, 0.3548, 0.6844]], "relaxed_in": "r²SCAN", "starting_structure": "a calculated one from the Alexandria database"}, "ground_state": {"method": "r²SCAN", "program": "dft", "energy_above_hull_meV_per_atom": 15, "magnetic_order": "none"}, "notes_on_the_results": {"notes": ["Every transition is moved up by 1.08 eV, which makes the least direct gap 5.27 eV, as in HSE06. The band gap in HSE06 is 5.23 eV, and without phonons nothing is absorbed between the two.", "The transition across r²SCAN's least direct gap, at the zone-boundary point k = (0, 1, 0), is forbidden or nearly so: its Kane energy 2|p|²/m is under 0.01 eV. The first transition at that point whose mean Kane energy is 1 eV or more lies 0.27 eV higher.", "The polarisations' onsets lie close together: their spread, from where one reaches 1 per μm to where all do, is 0.04 eV.", "Up to 12 eV, the mean ε₂, smoothed by 0.1 eV, has peaks of 5.6 at 6.1 eV, 2.5 at 7.3 eV and 4.4 at 10.8 eV."]}, "run_times": {"this_property": ["HSE06 single point with band energies (12 atoms, 30 k-points, bands at 6 k-points): 24 s on 16 vCPUs (Intel Xeon).", "r²SCAN single point with independent-particle optics (12 atoms, 100 k-points, 101 bands, k·p interpolation between the k-points): 24 s on 4 vCPUs (AMD EPYC).", "r²SCAN single point with independent-particle optics (12 atoms, 100 k-points, 1 k-point for the optics, 37 empty bands): 24 s on 4 vCPUs (Intel Xeon).", "Together these used 9.6 vCPU-minutes."]}}